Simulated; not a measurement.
{"formula": "V2ReSi", "space_group": "Ama2", "property": "optical response and colour of a metal", "method": {"name": "r²SCAN", "program": "dft", "known_error": "In our tests on 21 metals, its reflectance near 633 nm missed the measured one by 4 percentage points in the median, but by 19 to 28 in copper, TiN and AuAl₂, and in an earlier test by 38 in VN."}, "notes": ["The spectrum is that of independent particles, without local fields or spin–orbit coupling. The free electrons' damping isn't calculated, but taken as 0.1 eV. The transitions between bands are smeared by 0.1 eV, and their lifetimes, which would smooth peaks and dips, are left out.", "A reflectance is a flat surface's at normal incidence, and the colour is that of its mirror reflection in daylight. They and ε are means over polarisations. The film is free-standing and has that mean ε, and the sunlight is AM1.5G. The sphere is far smaller than the wavelength, and a value for a range is a mean over photon energy.", "The lowest plasmon is taken as the first energy at which ε₁ rises through zero with an ε₂ under 2, or under 5 if that zero is sharp. The strongest peak of energy loss can lie far higher. Over 8 eV ε₁ often grazes zero, so the plasmon can be many eV wide, and another zero could have counted. Its energy hasn't been tested against measurement."], "structure": {"cell": {"a": 4.639, "b": 6.704, "c": 6.688}, "sites": [["V", "4a", 0, 0, 0], ["V", "4b", 0.25, 0.1248, 0.3757], ["Re", "4b", 0.25, 0.3736, 0.1259], ["Si", "4b", 0.25, 0.2561, 0.7501]], "relaxed_in": "r²SCAN", "starting_structure": "a guess, made by putting other elements into another crystal's structure, and relaxing or resizing it with learned potentials"}, "values": {"unscreened_plasma_energy_of_free_electrons_eV": 4.19, "polarisation_of_plasmon_and_onset": "none, as they are those of the mean ε", "lowest_plasmon_eV": 22.38, "interband_onset_eV": null, "reflectance_percent": {"450 nm": 59, "550 nm": 59, "633 nm": 60, "650 nm": 60}, "permittivity_at_633_nm": {"ε1": 6.4, "ε2": 35}, "interband_ε2": {"0.5 eV": 47, "0.75 eV": 40, "1 eV": 43, "1.25 eV": 36, "1.5 eV": 36, "2 eV": 34, "3 eV": 26, "5 eV": 10}, "colour_CIELAB": {"L*": 81, "a*": 1, "b*": 0, "C*": 1}, "sunlight_absorbed_by_an_opaque_piece_percent": 39, "daylight_through_a_10_nm_film_percent": 13, "width_of_hyperbolic_range_eV": 0.0, "absorption_of_a_small_sphere_in_water_um2_per_um3": {"400 to 700 nm": 8.4, "700 to 1350 nm": 3.2}, "mean_interband_ε2_from_800_to_2500_nm": 40}, "ground_state": {"method": "r²SCAN", "program": "dft", "energy_above_hull_meV_per_atom": 0, "magnetic_order": "none"}, "notes_on_the_results": {"notes": ["The free electrons' plasma energy is 4.19 eV (4.1 along a, 4.2 along b and 4.2 along c). The mean ε₁ first rises through zero at 0.66 eV, but with an ε₂ of 49 that is too damped to count as a plasmon. The lowest zero that is sharp, or has little loss, is the plasmon at 22.38 eV.", "The mean ε₂ of the transitions between bands is already over 1 at 0.3 eV, the lowest energy that is looked at, so no onset is given. A clear window, in which it stays under 1 just above the plasmon, is looked for only where the plasmon lies under 5 eV.", "The absorption of a small sphere of it in water has no strong, clear peak between 0.5 and 5 eV, but rises to 51 μm² per μm³ by 5 eV. The sphere's plasmon needs ε₁ near −3.5 and a small ε₂.", "From 2.60 eV to 2.81 eV, ε₁ is negative for one polarisation and positive for another, and that is the widest of several such stretches. But to count as hyperbolic it has to be larger in size than ε₂ in both, and no such range is 0.05 eV wide. Within that stretch it comes nearest at 2.78 eV, where ε is −1.0 + 26i along a, 0.88 + 31i along b and 1.3 + 32i along c."]}, "run_times": {"this_property": ["r²SCAN single point with independent-particle optics (8 atoms, 600 k-points, 150-point k-mesh for the optics, 112 bands, k·p interpolation between the k-points): 82 s on 4 vCPUs (Intel Xeon)."]}}